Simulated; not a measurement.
{"material": "amorphous Si₂₂Ge₁₉Se₄₅S₁₄", "family": "infrared chalcogenide glasses", "design": {"base": "Se", "second": "Si", "second_percent": 22, "third": "Ge", "third_percent": 19, "fourth": "S", "fourth_percent": 14}, "nominal_atomic_percent": {"Ge": 19.0, "S": 14.0, "Se": 45.0, "Si": 22.0}, "method": "A learned potential (a NEP) cooled 6 melts of about 100 atoms (starting temperature 1200 K) at 0.7 K/ps, under 0.3 GPa, and another, PET-MAD, annealed them. r²SCAN+rVV10 then relaxed each glass's atoms and volume at 0 K. The melts were cooled under a load, which was chosen to bring six trial glasses near their measured densities. So fast a quench leaves more disorder than a real glass has, and the composition may really crystallise or unmix. The cells were relaxed in r²SCAN+rVV10 at one k-point, without spin, first by VASP and then more tightly by our DFT code, which moved a cell's atoms by up to 0.25 Å. The density, the neighbours, the spectrum and HSE06's levels are our DFT code's, of the cells as it left them. The moduli, the formation energy and any dielectric constant are VASP's, of the cells as VASP had left them. A cell counts as relaxed if no force is over 0.15 eV/Å. A learned potential proposes how the ions follow a strain or a field, and directions in which it slides are pinned. That can leave one cell's modulus a fifth too high. The moduli are Voigt's averages, an upper bound. Neighbours are counted within 0.4 Å of the sum of their covalent radii but not across four-membered rings, and their means are over the atoms. The mean bond length averages each kind of bond's median. The formation energy is from the elements' crystals and molecules, whose runs had their own cutoff and k-meshes, with no correction. The electrons' responses are plain r²SCAN's. The spectrum is our DFT code's, of independent electrons on a 2×2×2 mesh, with the empty bands raised by HSE06's shift. Tauc's line is fitted where α is 100,000 to 400,000 per cm. The index is at 1550 nm, from that spectrum alone. The index leaves out the defects' absorption, below the Tauc gap or under 0.25 eV in r²SCAN. From that cut up to the foot of the range of Tauc's fit, or to 0.2 eV above the cut if that is higher, ε₂ is capped by a curve of Tauc's form, (1 − cut/E)², which is scaled to meet the spectrum there, so that ε₂ falls to zero with no step. That shape is a choice. The index's standard error holds the cut and the cap still. A nearly gapless cell's index can be a fifth from the others'. In plain r²SCAN the mean gap of the cells is 0.92 eV at Γ, but 0.79 eV on the spectrum's mesh, so a gap at Γ can overstate a cell's band gap.", "check_against_measurements": {"summary": "Against measurements on chalcogenide films and glasses, this method's mean error, and its root-mean-square error in a change, were: density 3% low and 4% (32 cases, and 1 with no value); Young's modulus 14% low and 20% (32 cases); index 7% high and 11% (18 cases); dielectric constant κ 4% high and 24% (8 cases, and 2 with no value); Tauc gap 22% low and 29% (27 cases). Over amorphous materials of all sorts, they were 1% high and 2% for 50 bond lengths, and 1% high and 13% for 53 coordination numbers. Between like materials the Tauc gap did no better than predicting no change. There were too few cases to judge dielectric constant κ. No formation energy or thermal conductivity was compared. The check didn't have the cap on the spectrum, or our DFT code's relaxation, spectra and levels, so the errors with those are untested.", "properties": {"density": {"bar": "met", "least_change_taken_as_resolved": "10%"}, "Young's modulus": {"bar": "missed, with an error in a change of 20%, against a bar of 13% and 44% for predicting no change", "least_change_taken_as_resolved": "22%"}, "refractive index": {"bar": "missed, with an error in a change of 11%, against a bar of 3.5% and 22% for predicting no change", "least_change_taken_as_resolved": "13%"}, "mean bond length": {"bar": "missed, with an error in a change of 2.7% among films, against a bar of 2% and 22% for predicting no change", "least_change_taken_as_resolved": "4%"}, "mean coordination number": {"bar": "missed, with an error in a change of 13% (15% among films), against a bar of 10% and 69% for predicting no change", "least_change_taken_as_resolved": "17%"}}, "failed": {"Tauc gap, between like materials": "an error in a change of 29%, against a bar of 9% and 24% for predicting no change"}}, "density_g_per_cm3": {"mean": 3.59, "standard_error": 0.025, "cells": 6}, "youngs_modulus_gpa": null, "refractive_index": {"mean": 2.439, "standard_error": 0.015, "cells": 6}, "static_dielectric_constant": {"mean": 9.637, "standard_error": 0.465, "cells": 3}, "tauc_gap_ev": {"mean": 1.869, "standard_error": 0.098, "cells": 6}, "mean_coordination": {"mean": 2.79, "standard_error": 0.013, "cells": 6}, "mean_bond_length_angstrom": {"mean": 2.356, "standard_error": 0.003, "cells": 6}, "formation_energy_ev_per_atom": {"mean": -0.328, "standard_error": 0.003, "cells": 6}, "reuss_lower_bound_on_youngs_modulus_gpa": null, "neighbours": {"Ge": {"Ge": {"number": 0.754, "median_distance_angstrom": 2.564}, "S": {"number": 0.351, "median_distance_angstrom": 2.359}, "Se": {"number": 2.053, "median_distance_angstrom": 2.542}, "Si": {"number": 0.105, "median_distance_angstrom": 2.443}}, "S": {"Ge": {"number": 0.476, "median_distance_angstrom": 2.359}, "Si": {"number": 1.607, "median_distance_angstrom": 2.141}}, "Se": {"Ge": {"number": 0.867, "median_distance_angstrom": 2.542}, "Si": {"number": 1.352, "median_distance_angstrom": 2.288}}, "Si": {"Ge": {"number": 0.091, "median_distance_angstrom": 2.443}, "S": {"number": 1.023, "median_distance_angstrom": 2.141}, "Se": {"number": 2.765, "median_distance_angstrom": 2.288}, "Si": {"number": 0.121, "median_distance_angstrom": 2.371}}}, "spectrum": {"note": "Near and below the gap it includes the defect states that so fast a quench leaves. There one cell's transition can dominate, and so coarse a mesh can exaggerate it.", "photon_energy_ev": [0.9, 1.4, 1.9, 2.4, 2.9, 3.4, 3.9, 4.4, 4.9], "epsilon_2": [0.185, 0.533, 1.035, 1.415, 2.418, 3.869, 5.331, 6.545, 7.431]}, "each_cells_hse06_gap_between_levels_at_gamma_ev": [1.749, 1.684, 1.653, 0.544, 1.093, 0.84], "hse06_shift_of_the_spectrum_ev": 0.439, "each_cells_refractive_index": [2.381, 2.461, 2.413, 2.442, 2.486, 2.449], "notes_on_the_results": {"why_null": "Values of youngs_modulus_gpa and reuss_lower_bound_on_youngs_modulus_gpa that aren't known to be sound are left out.", "remarks": ["Cell 4 gave no response to a field. As VASP had left it, its gap in r²SCAN is under 0.25 eV, which is too narrow for a finite field.", "HSE06's highest filled and lowest empty levels at Γ may be a defect's.", "HSE06's shift is how much further apart it puts the six levels on each side of the gap, on average, than r²SCAN does.", "Tauc's line is fitted to the cells' mean r²SCAN spectrum of independent electrons, raised by HSE06's shift, where α is 100,000 to 400,000 cm⁻¹.", "The cells that have a spectrum have a mean density of 3.590 g/cm³.", "The index depends on the place and the shape of its cut. With a linear ramp from 0.2 eV below the cut to 0.2 eV above it, in place of the cap, it would be 2.472."]}, "run_times": ["melt and quench on a learned NEP in LAMMPS, and an anneal on PET-MAD-S 1.6, 6 runs (100 atoms): 760 to 1,229 s each on 4 vCPUs (AMD EPYC, Intel Xeon).", "r²SCAN+rVV10 relaxation in our DFT code, 6 runs (100 atoms): 91 to 460 s each on 8 vCPUs (AMD EPYC, Intel Xeon).", "r²SCAN optical spectrum and HSE06 levels in our DFT code, 6 runs (100 atoms): 92 to 177 s each on 16 vCPUs (AMD EPYC, Intel Xeon)."]}